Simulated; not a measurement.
{"formula": "Cs2CaTa6Cl18", "space_group": "R-3", "property": "effective masses", "method": {"name": "r²SCAN without spin–orbit coupling or phonons, as the bare bands' conductivity masses, averaged over each edge's carriers at 300 K", "program": "The DFT code and BoltzTraP2 26.3.1"}, "notes": ["A carrier's mass is the harmonic mean over directions.", "The distance to the next band is the least at one k-point, among the states within 0.1 eV of the edge.", "A density-of-states mass gives the effective density of states at 300 K, and can lie under the conductivity mass where a band isn't parabolic.", "Spin–orbit coupling on its heavy atoms can change the masses markedly.", "Coordinates of k are in the reciprocal axes of the conventional cell.", "The remaining notes are on the crystal's structure and ground state.", "The gap of a halide in r²SCAN is typically 25 to 35% too narrow, by our tests.", "With spin–orbit coupling a gap in r²SCAN is usually too narrow, so it needn't be nearer the real one than the gap without."], "caution": "Some of these results are doubtful; see the notes after them.", "values": {"electron_mass_mₑ": 12, "electron_masses_by_direction_mₑ": {"in the ab plane": 11, "along c": 16}, "electron_density_of_states_mass_mₑ": 16, "effective_density_of_conduction_states_at_300_K_per_cm3": 1.7e+21, "conduction_bottom_at": "near k = (0.29, −0.1, 0.67)", "distance_to_the_next_conduction_band_eV": 0.0, "hole_mass_mₑ": 8.6, "hole_masses_by_direction_mₑ": {"in the ab plane": 16, "along c": 4.5}, "hole_density_of_states_mass_mₑ": 5.4, "effective_density_of_valence_states_at_300_K_per_cm3": 3.2e+20, "valence_top_at": "zone-boundary point k = (0, 0, 1.5)", "distance_to_the_next_valence_band_eV": 1.07}, "structure": {"cell": {"a": 9.504, "c": 26.023}, "sites": [["Cs", "6c", 0, 0, 0.2754], ["Ca", "3a", 0, 0, 0], ["Ta", "18f", 0.041, 0.1922, 0.5451], ["Cl", "18f", 0.0144, 0.2453, 0.938], ["Cl", "18f", 0.0486, 0.2299, 0.392], ["Cl", "18f", 0.0544, 0.2578, 0.1662]], "relaxed_in": "r²SCAN", "starting_structure": "a calculated one from the Materials Cloud three-dimensional crystals database, as copied in the data set Massive Atomic Diversity"}, "ground_state": {"method": "r²SCAN", "program": "dft", "energy_above_hull_meV_per_atom": 0, "magnetic_order": "none"}, "notes_on_the_results": {"on_the_method": {"known_error": "We have no test on bands as narrow as its electrons' and holes', whose masses depend strongly on the functional, and whose real carriers often hop as small polarons."}}, "run_times": {"this_property": ["r²SCAN single point with band energies, 5 runs (27 atoms, 16 k-points): from 11 s (bands at 18 k-points) to 2.6 min (bands at 320 k-points) on 16 vCPUs (AMD EPYC), summing to 5.8 min.", "r²SCAN single point with band energies (27 atoms, 16 k-points, bands at 1 k-point): 12 s on 4 vCPUs (AMD EPYC).", "BoltzTraP2, band interpolation and Boltzmann transport (27 atoms, 9 bands, 171 irreducible k-points): 5 s on 4 vCPUs (Intel Xeon).", "Together these used 95 vCPU-minutes."]}}